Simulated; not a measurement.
{"material": "amorphous SiO₂/largely crystalline HfO₂ with an oxide layer of 50% Ba and 50% Th", "family": "dipole layers between amorphous silica and largely crystalline hafnia", "design": {"dopant": "Ba", "codopant": "Th", "share": 50}, "added_cations_1e14_per_cm2": {"Ba": 3.63, "Th": 3.63}, "method": "Learned potentials made this structure. NEP89 quenched the two films, and PET-MAD relaxed them, and then, with every mass set to 25 u, melted the middle of the stack at 5000 K, held it at 3200 K for 4.5 ps, cooled it to 1400 K in 9 ps and then to 100 K, and relaxed it. r²SCAN at 500 eV (PAW, Γ point, dipole correction) then relaxed it for up to 12 steps, towards 0.12 eV/Å. Atoms tagged 0 stayed where the potentials put them, and those tagged 2 moved as one body. The undoped stacks' and crystalline oxides' values were calculated beforehand in the DFT code, with the same PAW files. A threshold shift is the vacuum step of a blank, which is the same stack with a layer of HfO₂, less this stack's.", "check_against_measurements": "This method missed its check: for six elements, differences between mean shifts were 0.32 V off, where 0.25 was allowed and predicting no change gives 0.44. That supports a large change's direction, and not its size. The other quantities are unchecked. No measured shift was compared for Ba. No measured shift was compared for Th.", "limits": "There is no silicon channel, gate metal or fixed charge, and the layer was put at the interface by hand. The potentials have no explicit long-range electrostatics. PET-MAD's energies favour large dipoles more than r²SCAN's do, so it probably exaggerates differences between layers. The slab's free faces can set its gap. The melt's height is fixed by an assumed volume for each oxide, which the added thickness mostly repeats.", "note": "This is one small glass. Its step scatters from glass to glass by 0.6 to 1.2 V, depending on the layer, so only the mean of many is a prediction. A state's shares are as the DFT code divides it among the atoms, and another division would give other shares.", "zero_of_the_shifts": "The blank only adds HfO₂ to HfO₂, which should shift nothing, yet its vacuum step lies 0.26 ± 0.05 V from that of the stack with no layer, for an unknown cause. So the zero of these shifts is unsure by about that much, and those from the blank were mostly more negative than the measured ones.", "threshold_shift_of_all_cells_V": {"mean": -1.018, "standard_error": 0.074, "cells": 128, "mean_from_the_stack_with_no_layer": -0.753}, "r2SCAN": {"vacuum_step_hafnia_less_silica_eV": -0.387, "slab_gap_eV": 4.3, "highest_filled_state_shares": {"Si": 0.0, "O": 0.94, "Hf": 0.01, "Th": 0.04, "Ba": 0.0}, "lowest_empty_state_shares": {"Si": 0.11, "O": 0.68, "Hf": 0.06, "Th": 0.09, "Ba": 0.07}, "threshold_shift_V": -1.392, "largest_force_left_eV_per_angstrom": 0.1, "dopants": {"Ba": {"effective_coordination_number": 6.05, "oxygen_bond_angstrom": 2.763, "share_of_its_oxygens_on_Si": 0.38, "share_of_its_oxygens_on_Hf": 0.54}, "Th": {"effective_coordination_number": 5.24, "oxygen_bond_angstrom": 2.325, "share_of_its_oxygens_on_Si": 0.43, "share_of_its_oxygens_on_Hf": 0.48}}, "Si_O_Si_bridges": 44, "oxygens_on_one_Si": 8, "O_O_bonds": 0}, "structure_from_the_learned_potentials": {"cell_angstrom": [10.5, 10.5, 30.0], "elements": "Si O O Si O O O O O O O O O O Si O O O O Si O Si O Si O O O Si O O Si O Si Si O O O O O Si O O Si Si Si Si Si O O O O O O Si Si O O O Si Si Si Si O O O O O O Si Si O O O O O Hf O O Hf Hf O O O Hf Hf O Hf O Hf O O Hf O O O O O O O O O O Hf Hf O Hf O Hf Hf Hf O O Hf O O O O O O O O Hf O O O O O O Hf O O Hf O Hf Hf O Hf O Hf Hf Hf O O O Th O O Ba O Ba Th O Th O Ba O O O O O Ba Th O O", "tags": "01100000110010110111111101010010011001101110101111100110110000110000011012222112121222122211122222122121112111112111221112112121122211112221212211111111111111111111", "positions_angstrom": [[5.218, 5.362, 8.085], [3.518, 5.881, 12.238], [8.819, 3.343, 9.491], [4.324, 3.213, 6.196], [1.137, 1.319, 6.011], [6.629, 0.207, 6.214], [0.399, 10.289, 8.166], [4.559, 6.758, 7.526], [2.935, 4.257, 9.993], [2.354, 9.209, 12.327], [2.836, 3.386, 5.554], [2.194, 7.564, 6.742], [0.919, 8.498, 10.138], [7.838, 1.337, 8.331], [1.594, 3.577, 9.361], [8.464, 5.806, 9.995], [4.456, 1.588, 6.324], [8.958, 9.186, 9.727], [7.294, 8.752, 14.749], [10.03, 2.094, 14.438], [5.699, 5.507, 9.644], [4.483, 9.758, 9.514], [3.851, 0.142, 10.712], [6.124, 3.11, 11.819], [0.028, 6.51, 5.593], [5.608, 8.785, 10.151], [10.154, 7.907, 7.747], [0.887, 8.635, 11.775], [5.563, 3.87, 5.32], [4.366, 4.037, 7.618], [1.162, 2.413, 11.942], [4.326, 9.26, 6.373], [7.028, 4.199, 6.021], [9.418, 4.793, 9.16], [10.131, 9.68, 12.037], [3.38, 8.829, 8.738], [7.637, 2.713, 6.23], [6.899, 7.035, 11.556], [2.104, 1.216, 12.388], [1.472, 2.885, 6.29], [4.527, 3.446, 11.909], [7.432, 9.575, 11.887], [6.165, 8.473, 11.642], [0.607, 7.782, 6.423], [3.284, 4.47, 11.583], [0.201, 0.11, 6.544], [8.821, 9.994, 11.127], [6.981, 4.517, 11.755], [10.295, 2.471, 12.796], [6.538, 2.279, 13.096], [5.156, 8.638, 12.835], [1.792, 2.91, 7.882], [9.182, 0.542, 6.233], [6.968, 5.715, 10.653], [7.944, 2.023, 9.758], [9.522, 5.233, 7.643], [6.498, 2.378, 10.4], [1.059, 2.378, 10.332], [10.381, 8.952, 8.979], [7.81, 1.194, 6.729], [5.103, 0.162, 6.766], [3.623, 8.076, 7.312], [0.481, 4.76, 9.591], [8.723, 1.069, 10.81], [5.194, 0.178, 8.374], [0.514, 9.245, 5.709], [6.644, 5.122, 7.317], [0.252, 3.848, 5.817], [9.777, 5.136, 6.056], [3.274, 0.092, 12.243], [1.963, 3.798, 12.375], [8.309, 4.967, 5.334], [0.117, 1.714, 20.649], [5.469, 8.402, 22.856], [5.47, 5.683, 22.671], [1.972, 6.938, 24.253], [1.971, 5.684, 22.671], [4.982, 2.032, 19.342], [9.078, 5.588, 20.455], [5.467, 1.682, 24.245], [7.247, 9.763, 21.02], [3.717, 0.389, 24.609], [6.306, 7.451, 20.242], [7.218, 9.52, 23.142], [0.219, 4.275, 23.159], [1.966, 3.157, 22.863], [7.272, 8.615, 19.08], [7.215, 2.829, 24.679], [8.966, 1.682, 24.247], [8.968, 3.16, 22.866], [10.318, 8.424, 17.165], [3.765, 3.616, 18.934], [10.365, 1.856, 17.787], [7.218, 8.084, 24.675], [1.962, 0.434, 22.658], [8.973, 5.688, 22.677], [8.965, 0.435, 22.658], [1.971, 8.404, 22.855], [0.179, 6.968, 20.867], [0.216, 2.829, 24.68], [5.467, 0.431, 22.657], [7.425, 1.75, 20.259], [3.718, 4.272, 23.151], [1.906, 0.429, 20.511], [0.225, 4.4, 20.976], [5.344, 5.812, 20.562], [3.72, 8.086, 24.674], [1.909, 5.9, 20.465], [8.943, 0.608, 20.599], [0.501, 3.07, 19.213], [8.821, 7.156, 19.112], [3.574, 6.943, 20.392], [5.469, 6.936, 24.254], [8.384, 6.046, 15.713], [6.47, 7.887, 17.419], [3.764, 10.24, 20.936], [7.215, 0.388, 24.614], [3.722, 5.641, 24.626], [5.729, 10.093, 18.786], [1.938, 4.534, 18.818], [5.092, 5.078, 18.731], [3.72, 9.52, 23.138], [7.256, 4.832, 20.955], [1.572, 9.761, 18.876], [7.22, 5.641, 24.632], [2.334, 2.047, 19.424], [8.97, 8.407, 22.864], [0.221, 9.684, 21.045], [0.052, 8.404, 19.377], [5.469, 3.156, 22.86], [0.227, 5.641, 24.635], [1.965, 1.682, 24.246], [3.676, 4.388, 20.975], [5.701, 0.626, 20.573], [4.805, 1.042, 17.512], [0.772, 7.29, 12.604], [0.22, 9.522, 23.14], [0.214, 0.387, 24.615], [8.972, 6.939, 24.26], [6.707, 7.178, 15.659], [7.218, 4.274, 23.157], [1.26, 5.948, 15.184], [3.716, 2.83, 24.675], [0.224, 8.085, 24.673], [2.921, 7.296, 14.043], [4.27, 0.493, 13.426], [8.805, 1.053, 14.645], [9.727, 5.346, 13.306], [4.017, 2.865, 17.069], [8.078, 2.898, 17.04], [0.999, 10.351, 16.626], [3.26, 0.123, 16.866], [10.412, 6.208, 16.882], [4.766, 6.785, 15.314], [3.775, 7.955, 17.953], [9.56, 4.56, 18.651], [9.693, 3.518, 15.117], [6.128, 1.15, 16.073], [1.343, 6.957, 18.652], [2.105, 8.715, 15.452], [3.335, 2.642, 14.64], [6.655, 0.219, 14.092], [8.97, 9.834, 19.032], [0.934, 1.456, 14.982]]}, "structure_after_r2SCAN": {"cell_angstrom": [10.5, 10.5, 30.0], "elements": "Si O O Si O O O O O O O O O O Si O O O O Si O Si O Si O O O Si O O Si O Si Si O O O O O Si O O Si Si Si Si Si O O O O O O Si Si O O O Si Si Si Si O O O O O O Si Si O O O O O Hf O O Hf Hf O O O Hf Hf O Hf O Hf O O Hf O O O O O O O O O O Hf Hf O Hf O Hf Hf Hf O O Hf O O O O O O O O Hf O O O O O O Hf O O Hf O Hf Hf O Hf O Hf Hf Hf O O O Th O O Ba O Ba Th O Th O Ba O O O O O Ba Th O O", "tags": "01100000110010110111111101010010011001101110101111100110110000110000011012222112121222122211122222122121112111112111221112112121122211112221212211111111111111111111", "positions_angstrom": [[5.218, 5.362, 8.085], [3.481, 5.813, 12.134], [8.786, 3.357, 9.491], [4.324, 3.213, 6.196], [1.137, 1.319, 6.011], [6.629, 0.207, 6.214], [0.399, 10.289, 8.166], [4.559, 6.758, 7.526], [2.925, 4.17, 9.956], [2.34, 9.134, 12.349], [2.836, 3.386, 5.554], [2.194, 7.564, 6.742], [0.914, 8.482, 10.134], [7.838, 1.337, 8.331], [1.555, 3.541, 9.363], [8.44, 5.817, 9.994], [4.456, 1.588, 6.324], [8.955, 9.195, 9.704], [7.25, 8.609, 14.542], [10.04, 1.929, 14.42], [5.687, 5.496, 9.64], [4.508, 9.73, 9.504], [3.911, 0.076, 10.738], [6.112, 3.069, 11.812], [0.028, 6.51, 5.593], [5.659, 8.732, 10.052], [10.154, 7.907, 7.747], [0.871, 8.59, 11.777], [5.563, 3.87, 5.32], [4.366, 4.037, 7.618], [1.153, 2.3, 11.896], [4.326, 9.26, 6.373], [7.028, 4.199, 6.021], [9.399, 4.8, 9.165], [10.124, 9.656, 12.027], [3.38, 8.829, 8.738], [7.637, 2.713, 6.23], [6.842, 7.01, 11.583], [2.113, 1.112, 12.287], [1.472, 2.885, 6.29], [4.516, 3.38, 11.892], [7.425, 9.563, 11.821], [6.161, 8.474, 11.572], [0.607, 7.782, 6.423], [3.268, 4.375, 11.542], [0.201, 0.11, 6.544], [8.827, 9.994, 11.11], [6.964, 4.484, 11.74], [10.306, 2.342, 12.784], [6.558, 2.237, 13.074], [5.086, 8.752, 12.685], [1.792, 2.91, 7.882], [9.182, 0.542, 6.233], [6.943, 5.701, 10.665], [7.937, 2.019, 9.758], [9.522, 5.233, 7.643], [6.48, 2.349, 10.383], [0.985, 2.328, 10.29], [10.381, 8.952, 8.979], [7.81, 1.194, 6.729], [5.103, 0.162, 6.766], [3.623, 8.076, 7.312], [0.461, 4.744, 9.604], [8.735, 1.07, 10.798], [5.194, 0.178, 8.374], [0.514, 9.245, 5.709], [6.644, 5.122, 7.317], [0.252, 3.848, 5.817], [9.777, 5.136, 6.056], [3.31, -0.008, 12.265], [1.94, 3.702, 12.311], [8.309, 4.967, 5.334], [0.017, 1.378, 20.535], [5.382, 8.066, 22.76], [5.383, 5.347, 22.575], [1.885, 6.601, 24.157], [1.884, 5.348, 22.575], [4.873, 1.714, 19.289], [9.001, 5.26, 20.354], [5.38, 1.346, 24.149], [7.164, 9.406, 20.91], [3.63, 0.053, 24.513], [6.006, 7.207, 19.938], [7.131, 9.184, 23.046], [0.132, 3.939, 23.063], [1.879, 2.821, 22.767], [7.194, 8.323, 18.932], [7.128, 2.493, 24.583], [8.878, 1.346, 24.151], [8.881, 2.824, 22.77], [10.211, 8.07, 17.096], [3.686, 3.305, 18.873], [10.309, 1.547, 17.674], [7.131, 7.748, 24.579], [1.875, 0.097, 22.562], [8.886, 5.352, 22.582], [8.878, 0.099, 22.562], [1.884, 8.068, 22.759], [0.095, 6.63, 20.775], [0.129, 2.492, 24.584], [5.38, 0.095, 22.561], [7.33, 1.415, 20.189], [3.631, 3.936, 23.056], [1.811, 0.098, 20.416], [0.149, 4.056, 20.88], [5.248, 5.522, 20.472], [3.633, 7.749, 24.578], [1.814, 5.564, 20.373], [8.85, 0.27, 20.509], [0.43, 2.744, 19.118], [8.68, 6.868, 19.12], [3.444, 6.626, 20.381], [5.382, 6.6, 24.158], [8.459, 5.892, 15.498], [6.485, 7.682, 17.205], [3.669, 9.901, 20.826], [7.128, 0.051, 24.518], [3.635, 5.304, 24.53], [5.655, 9.812, 18.667], [1.856, 4.204, 18.691], [4.974, 4.795, 18.644], [3.632, 9.184, 23.042], [7.157, 4.57, 20.846], [1.48, 9.433, 18.786], [7.132, 5.305, 24.536], [2.246, 1.722, 19.345], [8.882, 8.07, 22.768], [0.13, 9.346, 20.949], [-0.048, 8.065, 19.285], [5.382, 2.82, 22.764], [0.14, 5.305, 24.539], [1.878, 1.346, 24.15], [3.595, 4.067, 20.882], [5.61, 0.284, 20.474], [4.739, 0.771, 17.431], [0.719, 7.23, 12.577], [0.133, 9.186, 23.044], [0.127, 0.051, 24.519], [8.884, 6.603, 24.164], [6.76, 7.003, 15.441], [7.131, 3.938, 23.061], [1.396, 5.61, 15.022], [3.629, 2.494, 24.579], [0.136, 7.749, 24.578], [2.894, 7.104, 13.987], [4.207, 0.492, 13.496], [8.734, 0.995, 14.603], [9.767, 5.156, 13.199], [3.964, 2.602, 17.001], [8.043, 2.64, 16.932], [0.946, 10.025, 16.578], [3.192, -0.148, 16.807], [10.481, 5.887, 16.731], [4.846, 6.548, 15.05], [3.782, 7.687, 17.993], [9.503, 4.275, 18.54], [9.835, 3.366, 15.137], [6.132, 0.908, 16.068], [1.286, 6.636, 18.562], [2.05, 8.349, 15.528], [3.114, 2.618, 14.678], [6.577, 0.138, 14.034], [8.904, 9.538, 18.917], [0.898, 1.167, 14.904]]}, "run_times": ["melt and quench of 2 cells with the learned potential PET-MAD, 64 runs (164 atoms): 2,105 to 6,146 s each on 4 vCPUs (AMD EPYC, Intel Xeon).", "r²SCAN relaxation, 128 runs (164 atoms): 163 to 2,644 s each on 16 vCPUs (AMD EPYC, Intel Xeon).", "HSE06 single point, 4 runs (164 atoms): 470 to 730 s each on 16 vCPUs (AMD EPYC, Intel Xeon)."]}